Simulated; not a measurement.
{"formula": "Ca2SnO4", "space_group": "Pccn", "property": "electric field gradients and quadrupole couplings", "method": {"name": "r²SCAN", "program": "dft", "known_error": "In our tests on 74 crystals, 83 quadrupole couplings of various elements lay typically 10% from the measured ones, and within 25% four times in five, though small ones can be far off."}, "notes": ["The gradients are for atoms at rest. Vzz is the tensor's principal value of largest size. A coupling is the size of eQVzz/h, for the isotope's tabulated quadrupole moment Q (Stone, IAEA, INDC(NDS)-0833, 2021). A site's number counts its element's sites in the structure's order.", "Spin–orbit coupling is left out, which can move the gradients at and beside Sn. In our tests it moved some heavy elements' by next to nothing, and Bi's in Bi₂Se₃ by over half.", "The remaining notes are on the crystal's structure and ground state.", "The gap in r²SCAN is typically 20 to 30% too narrow, by our tests."], "values": {"sites": {"Ca": {"Vzz_1e21_V_per_m2": 2.63, "asymmetry": 0.61, "isotope": "43Ca", "quadrupole_coupling_size_MHz": 2.59, "highest_NQR_line_MHz": 0.534}, "Sn": {"Vzz_1e21_V_per_m2": -8.53, "asymmetry": 0.49}, "O1": {"Vzz_1e21_V_per_m2": 7.17, "asymmetry": 0.1, "Vzz_axis": "at 15° to its shortest bond (to Sn)", "isotope": "17O", "quadrupole_coupling_size_MHz": 4.44, "highest_NQR_line_MHz": 1.33}, "O2": {"Vzz_1e21_V_per_m2": 7.57, "asymmetry": 0.2, "Vzz_axis": "towards a neighbouring Sn", "isotope": "17O", "quadrupole_coupling_size_MHz": 4.68, "highest_NQR_line_MHz": 1.39}, "O3": {"Vzz_1e21_V_per_m2": 5.53, "asymmetry": 0.41, "Vzz_axis": "towards a neighbouring Sn", "isotope": "17O", "quadrupole_coupling_size_MHz": 3.42, "highest_NQR_line_MHz": 0.996}}}, "structure": {"cell": {"a": 5.702, "b": 5.728, "c": 11.631}, "sites": [["Ca", "8e", 0.0282, 0.0189, 0.3499], ["Sn", "4a", 0, 0, 0], ["O", "4c", 0.25, 0.25, 0.0458], ["O", "4d", 0.25, 0.75, 0.4855], ["O", "8e", 0.0504, 0.0766, 0.8307]], "relaxed_in": "r²SCAN", "starting_structure": "a guess, made by putting other elements into another crystal's structure, and relaxing or resizing it with learned potentials"}, "ground_state": {"method": "r²SCAN", "program": "dft", "energy_above_hull_meV_per_atom": 74, "magnetic_order": "none"}, "notes_on_the_results": {"notes": ["By Löwdin's projections, O1's p orbital along the axis of Vzz holds 1.57 electrons, and the two across it 1.77 each on average; O2's p orbital along the axis of Vzz holds 1.56 electrons, and the two across it 1.79 each on average; O3's p orbital along the axis of Vzz holds 1.59 electrons, and the two across it 1.74 each on average. These counts move charge from anions to cations, so they compare only between sites with like neighbours, and to about 0.03 electron. In our tests such counts followed large changes of a gradient, but not always those of about 10%.", "The remaining notes are on the crystal's structure and ground state.", "The crystal lies 74 meV per atom above another structure of this formula, a measured one (COD 1529022) in space group Pbam."]}, "run_times": {"this_property": ["r²SCAN single point with electric field gradients (28 atoms, 100 k-points): 12 s on 16 vCPUs (AMD EPYC).", "r²SCAN single point (28 atoms, 100 k-points): 18 s on 16 vCPUs (AMD EPYC).", "Together these used 8.0 vCPU-minutes."]}}